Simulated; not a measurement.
{"reaction": "Nb(NEtMe)5 → Nb(NEtMe)4 + NEtMe", "what": "Loss of NEtMe from pentakis(ethylmethylamido)niobium as a radical, in the gas", "ligands": {"NEtMe": "ethylmethylamido"}, "about": "Each species is calculated as one uncharged molecule in vacuum, in its lowest form found, whatever its form in a real solid, liquid or vapour. Molecules are chosen to fill series, and some have never been made.", "series": ["Loss of NEtMe from M(NEtMe)5 as a radical, in the gas", "Loss of X from NbX5 as a radical, in the gas", "Loss of NEtMe from Nb(NEtMe)Z4 as a radical, in the gas"], "method": {"program": "The DFT code, in Gaussian basis sets, with all electrons and scalar relativity (X2C).", "structures": "Shapes, conformers and spins were searched with the learned potential OrbMol-v2. The lowest few of each spin were then relaxed in PBE0-D3(BJ), which also gave the harmonic vibrations. That used x2c-TZVPPall on C and H, and the energies' basis on other atoms.", "energies": "Single points on those structures, each with a search for lower electronic states, in x2c-TZVPPall (quadruple zeta from K on) with added diffuse functions, and with no counterpoise correction. Open shells are unrestricted, and so is a singlet where that lowers it. Each species has the spin that is lowest in ωB97M-V, which is the main method. ωB97M(2) is a double hybrid. Its second-order term can fail badly for a partly filled d shell, above all in the first row.", "thermal_terms": "An ideal gas at 1 bar, of rigid rotors with PBE0-D3(BJ)'s unscaled harmonic vibrations. The entropy of modes under about 100 cm⁻¹ is damped by Grimme's formula. Only one conformer counts, so entropies and free energies of floppy molecules are rough. All the methods share these terms, and the spin–orbit shift.", "charges_and_bond_orders": "Intrinsic charges and spin populations come from the DFT code's own form of intrinsic atomic orbitals, and bond orders are Wiberg–Mayer indices in similar orbitals.", "spin_orbit_coupling": "Its shift is that of self-consistent two-component PBE0, in a triple-zeta basis with spin–orbit core potentials on heavy atoms. A light degenerate radical has its first-order lowering instead, and a free F, Cl or Br atom has its hydride's shift plus that lowering (an atom's from the DFT code's built-in PBE atom)."}, "check_against_measurements": "This reaction counts as unchecked, as the check had too few cases like it. On 30 measured transition metals' bond enthalpies (nearly all to F, Cl or methyl, and none of them to Zr or Hf), ωB97M-V is off by a mean of 18 kJ/mol (4.8%), and passes the marks that were set beforehand.", "check_of_the_search": "Of 139 random reactions that were searched again, with 2.5 times the effort and other random starts, 0 of 263 species and 2 of 32 saddles came out over 4 kJ/mol lower. The largest fall in a barrier was 41 kJ/mol (13%). The reaction enthalpies moved by a mean of 0.1 kJ/mol (0.04%). That leaves out 1 whose repeat hadn't ended.", "products_less_reactants": {"enthalpy_at_298_K_kJ_per_mol": {"ωB97M-V": 205.2, "PBE0-D3(BJ)": 194.0, "r²SCAN-D4": 207.4, "ωB97M(2)": 232.9}, "agreement": "The 4 values agree on its sign. They span 39 kJ/mol, or 19% of ωB97M-V's.", "its_parts_kJ_per_mol": {"ωB97M-V electronic energy": 220.3, "spin–orbit shift": -0.1, "PBE0-D3(BJ) zero-point energy": -20.9, "heating to 298 K": 5.9}, "PBE0-D3(BJ)_entropy_at_298_K_J_per_mol_K": 250, "ωB97M-V_Gibbs_energy_at_1_bar_kJ_per_mol": {"298 K": 131, "500 K": 82, "700 K": 36}, "D3(BJ)_dispersion's_part_of_PBE0's_value_kJ_per_mol": 46.9}, "the_broken_bond_in_PBE0-D3(BJ)": {"ligand": "NEtMe", "distances_Å": {"Nb–N": 2.043}, "bond_order": 0.92, "relaxed_force_constant_N_per_m": 247, "ligand's_intrinsic_charge_e": -0.31, "ligand's_Bader_charge_e": -0.51, "electronic_energy_to_part_the_unrelaxed_fragments_kJ_per_mol": 329, "their_relaxation_afterwards_kJ_per_mol": {"the rest": -111, "the ligand": -9}}, "ceilings_on_the_rate": {"method": "A rough ceiling, as no path was searched: the equilibrium constant, times the rate at which the two products would rejoin if every collision of hard spheres 5 Å across did so, and at most kT/h. A barrier to rejoining, a change of spin or the need to line up makes the real rate lower, perhaps by powers of ten. It's the forward rate alone, in the high-pressure limit, so a small molecule at a reactor's pressure can be far slower, and a surface far faster. The rates aren't checked against measurements, and an error of 10 kJ/mol changes one 8-fold at 300 °C. The methods share their entropies, whose error can be tenfold too, and isn't in the spread.", "200 °C": {"log10_of_the_rate_per_s": {"ωB97M-V": 0.0, "PBE0-D3(BJ)": 1.2, "r²SCAN-D4": -0.3, "ωB97M(2)": -3.1}, "spread_across_methods_in_powers_of_ten": 4.3, "in_ωB97M-V": {"set_by": "the products' parting", "ΔH_kJ_per_mol": 204, "log10_of_the_prefactor_of_exp(−ΔH/RT)_per_s": 22.5}}, "300 °C": {"log10_of_the_rate_per_s": {"ωB97M-V": 3.8, "PBE0-D3(BJ)": 4.8, "r²SCAN-D4": 3.6, "ωB97M(2)": 1.2}, "spread_across_methods_in_powers_of_ten": 3.5, "in_ωB97M-V": {"set_by": "the products' parting", "ΔH_kJ_per_mol": 203, "log10_of_the_prefactor_of_exp(−ΔH/RT)_per_s": 22.3}}, "400 °C": {"log10_of_the_rate_per_s": {"ωB97M-V": 6.4, "PBE0-D3(BJ)": 7.3, "r²SCAN-D4": 6.2, "ωB97M(2)": 4.2}, "spread_across_methods_in_powers_of_ten": 3.0, "in_ωB97M-V": {"set_by": "the products' parting", "ΔH_kJ_per_mol": 202, "log10_of_the_prefactor_of_exp(−ΔH/RT)_per_s": 22.1}}}, "species": [{"species": "Nb(NEtMe)5", "name": "pentakis(ethylmethylamido)niobium", "formula": "C15H40N5Nb", "spin": "singlet", "starts_relaxed": {"by the learned potential": 60, "by DFT, until clearly higher": 3}, "in_PBE0-D3(BJ)": {"bonds_to_the_centre": [{"ligand": "NEtMe", "count": 2, "distances_Å": {"Nb–N": 2.043}, "bond_order": 0.92, "relaxed_force_constant_N_per_m": 247, "ligand's_intrinsic_charge_e": -0.31}, {"ligand": "NEtMe", "count": 2, "distances_Å": {"Nb–N": 2.032}, "bond_order": 0.89, "relaxed_force_constant_N_per_m": 253, "ligand's_intrinsic_charge_e": -0.31}, {"ligand": "NEtMe", "count": 1, "distances_Å": {"Nb–N": 1.98}, "bond_order": 1.0, "relaxed_force_constant_N_per_m": 322, "ligand's_intrinsic_charge_e": -0.25}], "angles_degrees": {"N–Nb–N": [85, 86, 103, 105, 107, 146, 152]}, "centre's_charge_e": {"intrinsic": 1.48, "Bader": 2.51}, "dipole_moment_D": 0.68, "highest_filled_level_eV": -5.42, "orbital_gap_eV": 4.76, "zero_point_energy_kJ_per_mol": 1452.6, "entropy_at_298_K_J_per_mol_K": 783, "strongest_harmonic_infrared_bands_[cm⁻¹,km/mol]": [[1020, 449], [2964, 273], [2976, 437], [2997, 277], [3113, 172]], "atoms_Å": "Nb 0.000 0.000 0.000; C 1.824 3.219 -1.197; C 2.340 1.790 -1.102; N 1.763 1.031 -0.009; C 2.495 1.283 1.214; H 0.750 3.222 -1.397; H 2.320 3.760 -2.007; H 1.998 3.775 -0.273; H 3.433 1.811 -0.989; H 2.129 1.282 -2.041; H 3.523 0.903 1.126; H 2.022 0.789 2.061; H 2.570 2.352 1.455; C -0.274 -0.103 3.885; C -1.173 0.338 2.740; N -0.451 1.034 1.690; C -0.316 2.438 1.963; H 0.254 0.745 4.327; H 0.471 -0.814 3.524; H -0.855 -0.584 4.675; H -1.976 0.979 3.135; H -1.674 -0.539 2.318; H 0.184 2.629 2.923; H -1.294 2.941 2.010; H 0.268 2.924 1.182; C 0.777 -2.336 -3.028; C 1.303 -1.006 -2.512; N 0.252 -0.140 -2.011; C -0.357 0.633 -3.059; H 0.298 -2.890 -2.219; H 1.587 -2.949 -3.432; H 0.042 -2.190 -3.822; H 1.860 -0.499 -3.315; H 2.031 -1.187 -1.715; H -1.175 1.234 -2.664; H -0.763 0.000 -3.859; H 0.363 1.319 -3.532; C 2.270 -3.433 0.390; C 1.691 -2.243 1.140; N 0.383 -1.821 0.677; C -0.653 -2.803 0.902; H 3.268 -3.662 0.768; H 2.349 -3.222 -0.677; H 1.659 -4.329 0.513; H 1.633 -2.491 2.212; H 2.378 -1.400 1.052; H -0.492 -3.717 0.320; H -1.626 -2.401 0.624; H -0.696 -3.088 1.963; C -3.040 2.303 -0.811; C -2.961 1.065 0.071; N -2.004 0.077 -0.386; C -2.604 -0.781 -1.386; H -3.287 2.049 -1.844; H -3.806 2.992 -0.447; H -2.083 2.830 -0.811; H -3.957 0.602 0.127; H -2.700 1.374 1.081; H -3.026 -0.224 -2.233; H -3.427 -1.360 -0.943; H -1.875 -1.483 -1.787"}}, {"species": "Nb(NEtMe)4", "name": "tetrakis(ethylmethylamido)niobium", "formula": "C12H32N4Nb", "spin": "doublet", "⟨S²⟩_in_ωB97M-V": 0.754, "starts_relaxed": {"by the learned potential": 56, "by DFT, until clearly higher": 2}, "in_PBE0-D3(BJ)": {"bonds_to_the_centre": [{"ligand": "NEtMe", "count": 3, "distances_Å": {"Nb–N": 1.993}, "bond_order": 0.96, "relaxed_force_constant_N_per_m": 302, "ligand's_intrinsic_charge_e": -0.32}, {"ligand": "NEtMe", "count": 1, "distances_Å": {"Nb–N": 2.005}, "bond_order": 0.93, "relaxed_force_constant_N_per_m": 294, "ligand's_intrinsic_charge_e": -0.33}], "angles_degrees": {"N–Nb–N": [107, 109, 112, 113]}, "centre's_charge_e": {"intrinsic": 1.29, "Bader": 2.19}, "centre's_intrinsic_spin_population": 1.04, "dipole_moment_D": 0.23, "highest_filled_level_eV": -4.31, "orbital_gap_eV": 4.01, "zero_point_energy_kJ_per_mol": 1154.0, "entropy_at_298_K_J_per_mol_K": 720, "strongest_harmonic_infrared_bands_[cm⁻¹,km/mol]": [[1014, 202], [2955, 239], [2967, 369], [2975, 292], [3119, 134]], "atoms_Å": "Nb 0.000 0.000 0.000; C -0.857 1.013 -3.634; C -0.110 1.706 -2.501; N 0.693 0.825 -1.677; C 1.866 0.320 -2.351; H -0.173 0.534 -4.337; H -1.524 0.245 -3.236; H -1.457 1.732 -4.196; H -0.837 2.209 -1.856; H 0.532 2.496 -2.919; H 2.432 -0.338 -1.688; H 1.629 -0.257 -3.255; H 2.536 1.139 -2.652; C -3.594 1.707 1.211; C -2.303 1.057 1.688; N -1.149 1.371 0.874; C -0.700 2.737 1.013; H -3.813 1.416 0.181; H -3.532 2.796 1.246; H -4.433 1.403 1.840; H -2.120 1.346 2.735; H -2.438 -0.030 1.689; H -1.428 3.462 0.626; H 0.227 2.888 0.452; H -0.502 2.997 2.063; C -3.319 -2.474 -0.030; C -2.441 -1.577 -0.892; N -1.040 -1.612 -0.538; C -0.379 -2.841 -0.904; H -3.228 -2.202 1.023; H -3.041 -3.524 -0.131; H -4.368 -2.380 -0.320; H -2.571 -1.855 -1.951; H -2.794 -0.544 -0.802; H 0.695 -2.766 -0.710; H -0.510 -3.074 -1.971; H -0.744 -3.706 -0.333; C 0.215 -1.947 2.668; C 1.550 -1.297 2.373; N 1.539 -0.443 1.207; C 2.765 0.315 1.112; H 0.285 -2.567 3.563; H -0.119 -2.576 1.843; H -0.555 -1.192 2.849; H 2.318 -2.079 2.257; H 1.859 -0.708 3.252; H 3.638 -0.339 0.972; H 2.949 0.908 2.020; H 2.731 1.006 0.266"}}, {"species": "NEtMe", "name": "ethylmethylaminyl radical", "formula": "C3H8N", "smiles": "CC[N]C", "spin": "doublet", "⟨S²⟩_in_ωB97M-V": 0.754}], "run_times": ["search over shapes, conformers and spins, with the learned potential OrbMol-v2, 3 runs (12 to 61 atoms): 22 to 1,689 s each on 4 vCPUs (AMD EPYC, Intel Xeon).", "PBE0-D3(BJ) relaxations and vibrations, in the DFT code, 2 runs (49 to 61 atoms): 1,344 to 2,356 s each on 32 vCPUs (AMD EPYC, Intel Xeon).", "single points in four functionals, with PBE0's charges and bond orders, in the DFT code, 2 runs (49 to 61 atoms): 571 to 808 s each on 32 vCPUs (AMD EPYC, Intel Xeon).", "PBE0-D3(BJ) relaxations and vibrations, in the DFT code (12 atoms): 32 s on 4 vCPUs (AMD EPYC).", "single points in four functionals, with PBE0's charges and bond orders, in the DFT code (12 atoms): 47 s on 4 vCPUs (AMD EPYC).", "PBE0 single points without and with spin–orbit coupling, in the DFT code (61 atoms): 167 s on 32 vCPUs (Intel Xeon).", "PBE0 single points without and with spin–orbit coupling, in the DFT code (49 atoms): 514 s on 16 vCPUs (AMD EPYC).", "PBE0 single points without and with spin–orbit coupling, in the DFT code (12 atoms): 33 s on 4 vCPUs (AMD EPYC).", "PBE0-D3(BJ) single points of the two unrelaxed fragments, in the DFT code (49 atoms): 42 s on 16 vCPUs (AMD EPYC)."]}